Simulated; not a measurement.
{"formula": "CaCoGe2O6", "space_group": "C2/c", "property": "Raman spectrum", "method": {"name": "harmonic modes at Γ, from force constants by displacements in r²SCAN+U", "program": "The DFT code, with our own scripts for the modes and their symmetries", "known_error": "In our tests on 11 magnets with a gap, ten of them with a U, half of 62 measured Raman lines were met within 1.2%, and nine in ten within 3.8%."}, "notes": ["Only a few kinds of bond are examined in naming a mode's motion, so it may also stretch others.", "Scattering by magnons is left out.", "The remaining notes are on the crystal's structure and ground state.", "In our tests on oxides, the gap in r²SCAN with a U missed measured ones by 0.5 eV on average, and was about as often too wide as too narrow.", "r²SCAN+U can choose the wrong magnetic order, or give one to a crystal that really has none."], "values": {"lines_allowed_by_symmetry": 30, "strongest_line_cm-1": null, "strongest_line_percent_of_area": null, "strongest_line_efficiency_1e-9_per_cm_per_sr": null, "total_efficiency_1e-9_per_cm_per_sr": null, "lines": [{"frequency_cm-1": 92, "symmetry": "Ag", "kinetic_energy_and_motion": "Ge 62%, O 37%"}, {"frequency_cm-1": 97, "symmetry": "Bg", "kinetic_energy_and_motion": "Ge 59%, O 20%, Ca 16%"}, {"frequency_cm-1": 143, "symmetry": "Ag", "kinetic_energy_and_motion": "Ge 49%, Ca 28%, O 21%"}, {"frequency_cm-1": 143, "symmetry": "Bg", "kinetic_energy_and_motion": "O 43%, Co 31%, Ge 17%"}, {"frequency_cm-1": 149, "symmetry": "Bg", "kinetic_energy_and_motion": "Ca 58%, Co 16%"}, {"frequency_cm-1": 157, "symmetry": "Ag", "kinetic_energy_and_motion": "Co 46%, Ge 27%, O 20%"}, {"frequency_cm-1": 163, "symmetry": "Bg", "kinetic_energy_and_motion": "Ca 47%, Co 20%, O 19%"}, {"frequency_cm-1": 187, "symmetry": "Ag", "kinetic_energy_and_motion": "O 70%, Ge 16%"}, {"frequency_cm-1": 200, "symmetry": "Bg", "kinetic_energy_and_motion": "Co 57%, Ge 26%, O 15%"}, {"frequency_cm-1": 235, "symmetry": "Ag", "kinetic_energy_and_motion": "Co 33%, Ca 26%, O 24%"}, {"frequency_cm-1": 245, "symmetry": "Bg", "kinetic_energy_and_motion": "Ge 37%, O 36%, Co 21%"}, {"frequency_cm-1": 265, "symmetry": "Ag", "kinetic_energy_and_motion": "Ge 45%, O 32%"}, {"frequency_cm-1": 279, "symmetry": "Bg", "kinetic_energy_and_motion": "O 77%"}, {"frequency_cm-1": 289, "symmetry": "Bg", "kinetic_energy_and_motion": "O 32%, Ge 30%, Ca 29%"}, {"frequency_cm-1": 295, "symmetry": "Ag", "kinetic_energy_and_motion": "O 85%"}, {"frequency_cm-1": 302, "symmetry": "Bg", "kinetic_energy_and_motion": "O 59%, Ca 15%"}, {"frequency_cm-1": 330, "symmetry": "Ag", "kinetic_energy_and_motion": "O 93%"}, {"frequency_cm-1": 349, "symmetry": "Bg", "kinetic_energy_and_motion": "O 82%"}, {"frequency_cm-1": 386, "symmetry": "Ag", "kinetic_energy_and_motion": "O 88%"}, {"frequency_cm-1": 416, "symmetry": "Bg", "kinetic_energy_and_motion": "O 78%"}, {"frequency_cm-1": 432, "symmetry": "Ag", "kinetic_energy_and_motion": "O 88%"}, {"frequency_cm-1": 445, "symmetry": "Bg", "kinetic_energy_and_motion": "O 88%"}, {"frequency_cm-1": 511, "symmetry": "Bg", "kinetic_energy_and_motion": "O 71%, Ge 29%"}, {"frequency_cm-1": 542, "symmetry": "Ag", "kinetic_energy_and_motion": "O 80%, Ge 18%"}, {"frequency_cm-1": 712, "symmetry": "Ag", "kinetic_energy_and_motion": "O 92%; stretches Ge–O"}, {"frequency_cm-1": 743, "symmetry": "Bg", "kinetic_energy_and_motion": "O 88%; stretches Ge–O"}, {"frequency_cm-1": 792, "symmetry": "Ag", "kinetic_energy_and_motion": "O 81%, Ge 19%; stretches Ge–O"}, {"frequency_cm-1": 796, "symmetry": "Bg", "kinetic_energy_and_motion": "O 82%, Ge 17%; stretches Ge–O"}, {"frequency_cm-1": 829, "symmetry": "Ag", "kinetic_energy_and_motion": "O 91%; stretches Ge–O"}, {"frequency_cm-1": 834, "symmetry": "Bg", "kinetic_energy_and_motion": "O 96%; stretches Ge–O"}], "optical_modes_by_where_symmetry_allows_them": {"Raman": "14Ag + 16Bg", "infrared": "13Au + 14Bu"}}, "structure": {"cell": {"a": 10.163, "b": 8.946, "c": 5.452, "beta": 105.04}, "sites": [["Ca", "4e", 0, 0.1964, 0.25], ["Co", "4e", 0, 0.5907, 0.25], ["Ge", "8f", 0.2154, 0.0984, 0.7717], ["O", "8f", 0.1089, 0.4072, 0.1362], ["O", "8f", 0.1367, 0.2631, 0.6553], ["O", "8f", 0.1413, 0.0293, 0.0144]], "relaxed_in": "r²SCAN+U (U = 2.3 eV on Co)", "starting_structure": "a calculated one from the Materials Project"}, "ground_state": {"method": "r²SCAN+U", "program": "dft", "energy_above_hull_meV_per_atom": 0, "magnetic_order": "antiferromagnetic"}, "notes_on_the_results": {"notes": ["The lines' areas aren't calculated. The DFT code gives a magnet's only in a GGA, and in PBEsol without a U this one has no gap, or almost none.", "A separate calculation of its harmonic spectrum, by frozen waves, found no imaginary mode at its own wavevectors."]}, "run_times": {"this_property": ["r²SCAN+U finite-difference Γ-point phonons with their ground state (40 atoms, 45 k-points, spin-polarised): 63 s on one H100 GPU.", "PBEsol single point (40 atoms, 24 k-points, spin-polarised): 18 s on 16 vCPUs (Intel Xeon).", "Together these used 4.8 vCPU-minutes and 63 s of an H100."]}}